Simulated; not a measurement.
{"formula": "ScMnAl", "space_group": "Amm2", "property": "relaxed structure and formation energy", "method": {"name": "r²SCAN", "program": "dft", "known_error": "On magnetic metals in our tests, it missed measured formation enthalpies by 0.08 eV per atom and volumes by 2% on average. Its competing phases and elements may have used any of our builds. Put on one zero, their energies agreed within 0.13 meV per atom in nine of ten, but about one magnetic run in fifty ended in another state."}, "notes": ["A learned potential took the relaxation's first steps, and DFT finished it. No distortion of lower symmetry was looked for, except any that an order of spins or orbitals brings, so the crystal may be unstable against one.", "The hull is built from a list of measured and predicted phases of these elements, in the same method. Most of those were relaxed by a learned potential and then loosely by DFT, which in a few left the potential's cell as it was.", "In our tests the cohesive energies of 22 transition metals missed by 0.4 eV per atom on average, and a compound carries its elements' errors in proportion.", "The states at the Fermi level are averaged over about 0.1 eV.", "A label such as Sc1 counts that element's sites, in the structure's order.", "The formation energy is relative to hcp Sc (ferromagnetic in r²SCAN, unlike the real metal; the moments lower that metal by about 40 meV per Sc atom), antiferromagnetic δ-Mn (lower in r²SCAN than its usual form) and fcc Al.", "r²SCAN can give a metal moments that are too large, or that the real one lacks, and can choose the wrong order.", "r²SCAN's large moments on Mn made several metals' volumes over 5% too large in our tests."], "caution": "Some of these results are doubtful; see the notes after them.", "values": {"formation_energy_eV_per_atom": -0.386, "energy_above_hull_meV_per_atom": 23, "cohesive_energy_eV_per_atom": 4.0, "band_gap_eV": 0.0, "states_at_fermi_level_per_eV_per_atom": 0.62, "unenhanced_sommerfeld_coefficient_mJ_per_K2_per_mol_of_atoms": 1.46, "density_g_per_cm3": 4.02, "volume_Å3_per_atom": 17.45, "magnetic_order": "ferrimagnetic", "kind_of_order_is_decided_in_this_method": false, "net_moment_μB_per_formula_unit": 1.43, "dimensions_of_bonding": 3, "is_polar": true, "nearest_neighbours_Å": {"Mn–Mn": 2.56, "Mn–Al": 2.58, "Sc–Mn": 3.01}, "neighbours": {"Sc1": "7 Mn (2 at 3.01, 4 at 3.09 and 1 at 3.16 Å), 5 Al (1 at 3.05, 2 at 3.14 and 2 at 3.15 Å) and 4 Sc (1 at 3.05, 1 at 3.21 and 2 at 3.29 Å)", "Sc2": "5 Mn (2 at 3.04, 1 at 3.07 and 2 at 3.15 Å), 7 Al (2 at 3.09, 2 at 3.11 and 3 at 3.12 Å) and 4 Sc (1 at 3.21, 1 at 3.27 and 2 at 3.29 Å)", "Mn1": "4 Mn (2 at 2.56 and 2 at 2.71 Å), 2 Al at 2.59 Å and 6 Sc (2 at 3.07 and 4 at 3.09 Å) [icosahedron]", "Mn2": "6 Al (2 at 2.58, 2 at 2.64 and 2 at 2.69 Å) and 6 Sc (4 at 3.15 and 2 at 3.16 Å) [icosahedron]", "Mn3": "4 Mn at 2.56 to 2.77 Å, 2 Al at 2.64 Å and 6 Sc (2 at 3.01, 2 at 3.04 and 2 at 3.09 Å) [icosahedron]", "Al1": "4 Mn (1 at 2.59 and 3 at 2.64 Å), 2 Al at 2.73 Å and 6 Sc (1 at 3.05, 3 at 3.12 and 2 at 3.15 Å) [icosahedron]", "Al2": "2 Mn at 2.58 and 2.69 Å, 4 Al (1 at 2.61, 2 at 2.73 and 1 at 2.77 Å) and 6 Sc (2 at 3.09, 2 at 3.11 and 2 at 3.14 Å) [icosahedron]"}, "lowest_mixture_of_other_formulas": [{"formula": "Sc6Mn5Al7", "space_group": "P6_3/mcm", "share_of_atoms": 0.857, "formation_energy_eV_per_atom": -0.44, "structure_is_by_analogy": true}, {"formula": "ScMn2", "space_group": "Fd-3m", "share_of_atoms": 0.143, "formation_energy_eV_per_atom": -0.138, "structure_is_by_analogy": true}], "energy_above_that_mixture_meV_per_atom": 11}, "structure": {"cell": {"a": 8.582, "b": 5.382, "c": 9.067}, "sites": [["Sc", "4c", 0.1779, 0, 0], ["Sc", "4c", 0.3097, 0, 0.3319], ["Mn", "2a", 0, 0, 0.5013], ["Mn", "2b", 0.5, 0, 0.832], ["Mn", "4d", 0, 0.2427, 0.2583], ["Al", "4c", 0.2442, 0, 0.67], ["Al", "4e", 0.5, 0.2429, 0.0779]], "relaxed_in": "r²SCAN", "before_relaxation": {"source": "a calculated one from the Alexandria database", "space_group": "Amm2", "cell": {"a": 8.471, "b": 5.301, "c": 8.831}, "sites": [["Sc", "4c", 0.1748, 0, 0], ["Sc", "4c", 0.3052, 0, 0.333], ["Mn", "2a", 0, 0, 0.4903], ["Mn", "2b", 0.5, 0, 0.8321], ["Mn", "4d", 0, 0.2369, 0.263], ["Al", "4c", 0.2371, 0, 0.6729], ["Al", "4e", 0.5, 0.2446, 0.0782]]}}, "notes_on_the_results": {"notes": ["The crystal lies 23 meV per atom above another structure of this formula, one from our own calculations in space group P4_122. That structure has a formation energy of −0.409 eV per atom and 17.5 Å³ per atom, and is listed with 12 atoms in its primitive cell. On its own mesh of k-points, that structure's gap is zero in r²SCAN.", "The relaxed crystal is itself among the listed phases, one built by analogy with a form of ScFeAl.", "The magnetic order is undecided, since the lowest states are too close to rank with confidence."]}, "run_times": {"relaxation_and_ground_state": ["The learned potential PET-OMat, first guess at the structure, which DFT may not use (12 atoms): 8 s on 4 vCPUs (Intel Xeon).", "r²SCAN single point (12 atoms, 48 k-points, spin-polarised): 38 s on 4 vCPUs (Intel Xeon).", "r²SCAN single point (12 atoms, 240 k-points, spin-polarised, light settings): 48 s on 16 vCPUs (Intel Xeon).", "r²SCAN relaxation, 5 runs (spin-polarised): from 34 s (12 atoms, 180 k-points, 6 steps) to 2.0 min (24 atoms, 96 k-points, 6 steps) on 16 vCPUs (Intel Xeon), summing to 5.9 min.", "r²SCAN single point, 22 runs (spin-polarised): from 16 s (12 atoms, 240 k-points, light settings) to 70 s (24 atoms, 240 k-points) on 16 vCPUs (Intel Xeon), summing to 14 min.", "r²SCAN single point with band energies (12 atoms, 480 k-points, bands at 193 k-points, spin-polarised): 91 s on 16 vCPUs (Intel Xeon).", "Together these used 6.0 vCPU-hours."]}}